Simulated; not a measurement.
{"formula": "BiNi2SbO6", "space_group": "R3", "property": "band gap", "method": {"name": "HSE06, without phonons or spin–orbit coupling, but for the values that name the coupling", "program": "dft", "known_error": "In our tests on 44 magnetic insulators of 3d metals, HSE06 missed the measured gap, mostly an edge of absorption, by 0.7 eV on average, and was usually too wide."}, "notes": ["The least direct gap is taken within one spin.", "HSE06's band edges were sought on its k-mesh, at points where the ground state's bands lie at or near their edges, and where its own levels pointed to a narrower gap. So a place that symmetry doesn't fix is usually taken from those bands, and is only rough.", "Excitations within a partly filled d shell can absorb light far below this gap.", "That is with the moments along c, and is only an estimate, since a magnet's band edges may be other states in the two methods.", "Coordinates of k are in the reciprocal axes of the conventional cell.", "The remaining notes are on the crystal's structure and ground state.", "r²SCAN+U can choose the wrong magnetic order, or give one to a crystal that really has none."], "structure": {"cell": {"a": 5.339, "c": 14.487}, "sites": [["Bi", "3a", 0, 0, 0], ["Ni", "3a", 0, 0, 0.2098], ["Ni", "3a", 0, 0, 0.7193], ["Sb", "3a", 0, 0, 0.5174], ["O", "9b", 0.0038, 0.3419, 0.7891], ["O", "9b", 0.0771, 0.7138, 0.2779]], "relaxed_in": "r²SCAN+U (U = 2.4 eV on Ni)", "starting_structure": "a calculated one from the Alexandria database"}, "values": {"band_gap_eV": 3.61, "gap_type": "indirect", "valence_top_at": "near k = (0.04, 0.24, 1.47)", "conduction_bottom_at": "zone-boundary point k = (0, 0, 1.5)", "least_direct_gap_eV": 3.75, "least_direct_gap_at": "zone-boundary point k = (0, 0, 1.5)", "band_gap_with_spin_orbit_eV": 3.38, "sizes_of_the_largest_moments_within_atomic_spheres_μB": {"Ni": 1.71}}, "ground_state": {"method": "r²SCAN+U", "program": "dft", "energy_above_hull_meV_per_atom": 63, "band_gap_eV": 2.87, "band_gap_with_spin_orbit_eV": 2.64, "magnetic_order": "ferrimagnetic"}, "notes_on_the_results": {"notes": ["Both edges belong to the spin of the positive moments.", "The gap with spin–orbit coupling is HSE06's, less the 0.23 eV that the coupling takes from the gap in r²SCAN+U on this structure.", "The remaining notes are on the crystal's structure and ground state.", "Its opposed Ni moments are equal, as in an antiferromagnet, and it counts as ferrimagnetic only because no symmetry relates their sites."]}, "run_times": {"this_property": ["HSE06 single point with band energies (10 atoms, 4×4×4 k-mesh, bands at 2 k-points, spin-polarised): 43 s on 16 vCPUs (AMD EPYC)."]}}